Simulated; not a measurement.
{"formula": "Ba2MgWO6", "space_group": "Fm-3m", "property": "the optical frequencies, with the atoms that move in each", "method": {"name": "lattice dynamics at Γ, starting from the crystal as relaxed in optB88-vdW", "program": "VASP 6.6.1", "run_in": "optB88-vdW", "as_run": ["VASP calculated the vibrations at Γ from displacements in optB88-vdW, for the relaxed crystal."], "in_general": "The harmonic frequencies at the zone centre of the primitive cell are calculated in the ground state's own method and magnetic order, for a metal or an insulator. They leave out the longitudinal shift, anharmonicity and the rest of the zone, so they can't show that a crystal is stable. Against 15 or more crystals' measurements, r²SCAN's and HSE06's highest frequency was typically 2 or 3% off, more if soft. Our DFT code gives the force constants, or VASP the forces on displaced atoms, from which our own scripts take them. The scripts impose the crystal's symmetry and the acoustic sum rule, and find the modes."}, "notes": ["VASP calculated the vibrations at Γ from displacements in optB88-vdW, for the relaxed crystal."], "structure": {"cell": {"a": 8.137}, "sites": [["Ba", "8c", 0.25, 0.25, 0.25], ["Mg", "4a", 0, 0, 0], ["W", "4b", 0.5, 0.5, 0.5], ["O", "24e", 0.261, 0, 0]], "relaxed_in": "optB88-vdW", "starting_structure": "a measured one from the Crystallography Open Database"}, "values": {"lowest_optical_vibration_at_Γ_in_cm⁻¹": 120, "highest_vibration_at_Γ_without_the_longitudinal_shift_in_cm⁻¹": 790}, "notes_on_the_results": {"notes": ["Optical vibrations at Γ in cm⁻¹, each with the element that has the largest share of its kinetic energy: 120 (×3, 100% Ba), 130 (×3, 100% O), 134 (×3, 52% Ba), 263 (×3, 100% O), 285 (×3, 49% O), 321 (×3, 54% Mg), 426 (×3, 100% O), 548 (×2, 100% O), 587 (×3, 96% O), 790 (100% O). In a polar crystal these are the transverse frequencies.", "Each element's frequency in cm⁻¹, if one of its atoms moved in every primitive cell, all in step, with the other atoms held, as a root mean square over sites and directions: Ba 110, Mg 300, W 228 and O 422. The root mean square of all the frequencies at Γ, with the three acoustic ones as zero, is 352 cm⁻¹."]}, "run_times": {"this_calculation": ["VASP, optB88-vdW forces in one displaced cell for Γ phonons, 6 runs (10 atoms, 5×5×5 k-mesh): 2.0 to 5.6 min each on 16 vCPUs, summing to 19 min."]}}